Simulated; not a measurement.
{"formula": "Cu4Zn5Al", "space_group": "C2/m", "property": "orbital make-up of the electronic states", "method": {"name": "r²SCAN, with Löwdin's projections of the states", "program": "our DFT code", "known_error": "In our tests on 61 crystals, our DFT code and VASP agreed within 0.05 eV on a centre and 1 point on a share nine times in ten, but another choice of orbitals often changes a share by 10 to 60% of itself, and typically moves a centre by 0.1 eV, or by 0.3 for an early metal's d and 0.7 for a metal's p."}, "notes": ["Our DFT code projects the states on free atoms' orbitals, made orthogonal by Löwdin's method, and our own script averages over energy, so counts and shares are approximate.", "A shell's centre is the mean energy of the middle 80% of its filled states, over all its element's atoms, and its marks are the means around their 10% and 90% points. Its count includes its share of the bonds, so a formally empty shell has one too.", "In our tests against measurement (in arXiv:1505.05245 and arXiv:2007.11150), r²SCAN put the d states of Zn and Cd 1.6 to 3.2 eV too high.", "Energies are from the Fermi level, and states are counted down to −12 eV, or −17 for Zn 3d and Al 3p. A shell may have gaps between its marks, so its centre is a mean and needn't be a level. Weight in a distant band can pull a mark far out, and the centre too.", "Densities of states are of both spins, and are converged to about 5%, except beside narrow peaks and in dips. Those at the Fermi level are averaged over about 0.1 eV, so beside a steep edge they take in its tail."], "caution": "Some of these results are doubtful; see the notes after them.", "structure": {"cell": {"a": 12.728, "b": 3.943, "c": 6.234, "beta": 119.06}, "sites": [["Cu", "4i", 0.1764, 0, 0.4286], ["Cu", "4i", 0.4773, 0, 0.727], ["Zn", "2a", 0, 0, 0], ["Zn", "4i", 0.3261, 0, 0.2781], ["Zn", "4i", 0.3271, 0, 0.8759], ["Al", "2c", 0, 0, 0.5]], "relaxed_in": "r²SCAN", "starting_structure": "a calculated one from the Alexandria database"}, "values": {"filled_shells": {"Cu 3d": {"electrons_per_atom": 9.8, "centre_eV": -3.66, "lower_mark_eV": -4.8, "upper_mark_eV": -2.7}, "Zn 3d": {"electrons_per_atom": 10.0, "centre_eV": -7.69, "lower_mark_eV": -8.1, "upper_mark_eV": -7.1}, "Al 3p": {"electrons_per_atom": 3.1, "centre_eV": -3.99, "lower_mark_eV": -8.1, "upper_mark_eV": -0.7}}, "states_at_the_fermi_level_per_eV_per_atom": 0.26, "mean_states_per_eV_per_atom_in_ranges_from_the_fermi_level": {"−1.5 to 0 eV": 0.29, "−0.3 to 0 eV": 0.24, "0 to 0.3 eV": 0.27, "0 to 1.5 eV": 0.23}, "shares_at_the_fermi_level_percent": {"Al 3p": 19, "Cu 3d": 11, "Zn 3d": 1, "the rest": 69}, "states_at_the_fermi_level_per_eV_per_atom_of_its_element": {"Cu 3d": 0.073, "Zn 3d": 0.006, "Al 3p": 0.49}}, "ground_state": {"method": "r²SCAN", "program": "our DFT code", "energy_above_hull_meV_per_atom": 70, "magnetic_order": "none"}, "notes_on_the_results": {"notes": ["Within 1.5 eV of the Fermi level the density of states, per eV and atom and averaged over about 0.1 eV, is highest (0.39) at the lower end of that range. Within 1.5 eV of the Fermi level it is lowest (0.17) at +1.45 eV.", "The rest of the states lies in shells that aren't named, such as most elements' outer s, or in no orbital, as between the atoms. At the Fermi level it is so large that the named shells are a poor description. Most metals' empty p shells aren't projected on, so their neighbours' counts and shares take in part of that weight."]}, "run_times": {"this_property": ["Our DFT code, r²SCAN single point with density of states (10 atoms, 700 k-points, 3,888-point k-mesh for the density of states): 54 s on 16 vCPUs (AMD EPYC)."]}}